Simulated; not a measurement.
{"formula": "Ba3Ac2PuN6", "space_group": "C2/m", "property": "refractive index and optical absorption", "method": {"name": "r²SCAN by independent particles, moved to HSE06's gap, without excitons, local fields, phonons or spin–orbit coupling", "program": "dft", "known_error": "We have no test on magnets, and in our tests on 54 other crystals with direct gaps over 1.2 eV, it missed the refractive index measured below the gap by 3% on average."}, "notes": ["Spin–orbit coupling, which is left out, splits a partly filled f shell, and may change the gap and this spectrum markedly.", "The onsets share the error of HSE06's gap. We have no test on such magnets, and in our tests on four magnetic dioxides of actinides HSE06 missed the measured gap by 0.3 eV on average.", "Coordinates of k are in the reciprocal axes of the conventional cell.", "The remaining notes are on the crystal's structure and ground state.", "A partly filled 5f shell has several states in r²SCAN, and a calculation can end in one that is up to 0.1 eV per atom above the lowest, with another gap and another ranking of the magnetic orders.", "r²SCAN puts the filled 5f levels of plutonium too high and the empty ones too low, so the real gap may be much wider than r²SCAN's.", "r²SCAN can choose the wrong magnetic order, or give one to a crystal that really has none."], "caution": "Some of these results are doubtful; see the notes after them.", "structure": {"cell": {"a": 6.64, "b": 11.354, "c": 6.768, "beta": 108.58}, "sites": [["Ba", "2a", 0, 0, 0], ["Ba", "4g", 0, 0.3403, 0], ["Ac", "4h", 0, 0.1633, 0.5], ["Pu", "2d", 0, 0.5, 0.5], ["N", "4i", 0.2599, 0, 0.7316], ["N", "8j", 0.1977, 0.3655, 0.6825]], "relaxed_in": "r²SCAN", "starting_structure": "a calculated one from the Alexandria database"}, "values": {"refractive_index_at_long_wavelengths": 2.92, "electronic_permittivity": 8.54, "refractive_index_at_589_nm": 3.09, "refractive_index_at_589_nm_by_polarisation": {"at 31° from c": 2.76, "along b": 3.18, "at 50° from a": 3.31}, "birefringence_at_long_wavelengths": 0.145, "birefringence_at_589_nm": 0.55, "abbe_number": null, "onset_of_direct_absorption_at_1_per_μm_eV": 1.01, "onset_above_band_gap_eV": 0.01, "onset_of_direct_absorption_at_10_per_μm_eV": 1.9, "direct_absorption_at_589_nm_per_μm": 12, "efficiency_of_an_ideal_solar_cell_0.5_μm_thick_by_direct_absorption_percent": 30.9}, "ground_state": {"method": "r²SCAN", "program": "dft", "energy_above_hull_meV_per_atom": 34, "magnetic_order": "ferromagnetic", "kind_of_order_is_decided_in_this_method": false}, "notes_on_the_results": {"notes": ["Every transition is moved up by 0.75 eV, which makes the least direct gap 1.00 eV, as in HSE06. That is also its band gap.", "The transition across r²SCAN's least direct gap, at the zone-boundary point k = (0.5, 0.5, −0.5), is weak: its Kane energy 2|p|²/m is 0.21 eV, as a mean over polarisations. The first transition at that point whose mean Kane energy is 1 eV or more lies 2.39 eV higher.", "Some polarisation reaches 1 per μm at 1.00 eV, and at 1.46 eV all of them do, a spread of 0.45 eV. The first polarisation lies at 33° from a and the last at 51° from a, 84° apart.", "Up to 8 eV, the mean ε₂, smoothed by 0.1 eV, has a peak of 6.5 at 4.2 eV.", "Light of 589 nm lies above the direct gap, so the index there is the real part of a complex one, which we haven't tested and which can change fast with the wavelength. The mean index doesn't rise from 656 nm to 486, where it is 3.21 and 3.00, so it has no Abbe number.", "Sunlight (AM1.5G) offers 48.2 mA/cm² above the band gap of 1.00 eV, of which a film 500 nm thick on a mirror, with no reflection at its front, absorbs 47.2. With only the radiative loss of a perfect absorber with that gap, a film's efficiency would be 30.9%. That is as uncertain as the absorption near the edge.", "The shift exceeds the gap that it corrects, so the strength of the absorption near the edge is uncertain. Where that absorption is strong, the index is uncertain too, even at long wavelengths. In a magnet one shift for all transitions is crude, and those within an ion's own shell, which colour many such crystals, are missing. With Pu, spin–orbit coupling could lower the edge by anything from almost nothing to about 1.2 eV, and no value from this spectrum is corrected for that. If p, d or f levels of Pu form a band edge, spin–orbit coupling mixes them, which can brighten a weak or forbidden transition, though not one that parity forbids, and can shrink the spread between polarisations. r²SCAN misplaces the f levels of Pu, so the transitions from or to them are unreliable.", "The remaining notes are on the crystal's structure and ground state.", "The ground state's moments on plutonium are the spins alone, without the orbital moments that spin–orbit coupling brings. The real moments on plutonium, and their order, may be quite different, or they may vanish.", "The magnetic order is undecided, since the lowest states are too close to rank with confidence.", "The gap depends on the order: in r²SCAN and on the same k-points, another state, with opposed spins and no net moment, has a gap that is 0.13 eV wider."]}, "run_times": {"this_property": ["HSE06 single point with band energies (12 atoms, 30 k-points, bands at 7 k-points, spin-polarised): 11 min on 16 vCPUs (Intel Xeon).", "PBEsol+U single point, 6 runs (12 atoms, 18 k-points, spin-polarised): 23 to 43 s each on 4 vCPUs (Intel Xeon), summing to 3.4 min.", "PBEsol+U search for the lowest filling of the orbitals (12 atoms, 18 k-points, spin-polarised, light settings): 30 s on 4 vCPUs (Intel Xeon).", "HSE06 single point (12 atoms, 30 k-points, spin-polarised): 5.3 min on 16 vCPUs (Intel Xeon).", "r²SCAN single point with independent-particle optics, 2 runs (12 atoms, 192 k-points, spin-polarised): 1.8 min (1 k-point for the optics, 67 empty bands) and 48 min (98 empty bands, k·p interpolation between the k-points) on 16 vCPUs (Intel Xeon).", "Together these used 18 vCPU-hours."]}}